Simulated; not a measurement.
{"material": "amorphous Sn₅₀In₃₀Ge₂₀ oxide", "family": "amorphous oxide semiconductors", "design": {"base": "Sn", "second": "In", "second_percent": 30, "third": "Ge", "third_percent": 20, "fourth": null, "fourth_percent": 0}, "nominal_atomic_percent": {"Ge": 7.02, "In": 10.53, "O": 64.91, "Sn": 17.54}, "method": "One cell of this glass, which learned potentials quenched from the melt and DFT then relaxed. One cell's values scatter about the glass's. Springs kept the hot anions from pairing. So fast a quench leaves more disorder than a real glass has, and the composition may really crystallise or unmix. VASP then calculated the cells in r²SCAN+rVV10 at one k-point, without spin. A cell counts as relaxed if no force is over 0.15 eV/Å. A learned potential proposes how the ions follow a strain or a field, and directions in which it slides are pinned. That can leave one cell's modulus a fifth too high. The moduli are Voigt's averages, an upper bound. Neighbours are counted within 1.32 times the cation's usual distance to its three nearest anions, and their means are over the cations. The mean bond length averages each kind of bond's median. The formation energy is from the elements' crystals and molecules, whose runs had their own cutoff and k-meshes, with no correction. The electrons' responses are plain r²SCAN's. ε∞ is from our DFT code, by perturbation theory on a 3×3×3 mesh, with the cells as VASP had relaxed them. The ions' part of κ is VASP's, with Born charges from a finite field at one k-point. The spectrum is VASP's, of independent electrons on a 3×3×3 mesh, with the empty bands raised by HSE06's shift. Tauc's line is fitted where α is 30,000 to 200,000 per cm, and no gap is given where it ends well below the cells' lowest transitions. The index is at 633 nm, from our DFT code's ε∞, with that spectrum's dispersion.", "check_against_measurements": {"summary": "Against measurements on dense films and bulk glasses of oxides and oxynitrides, this method's mean error, and its root-mean-square error in a change, were: density 1% low and 5% (45 cases); Young's modulus 18% low and 21% (29 cases); index 1% high and 3% (34 cases); dielectric constant κ 3% low and 37% (76 cases); Tauc gap 13% low and 23% (31 cases, and 1 with no value). Over amorphous materials of all sorts, they were 1% high and 2% for 50 bond lengths, and 1% high and 13% for 53 coordination numbers. No formation energy or thermal conductivity was compared. Those cases had ε∞ from VASP's finite field at one k-point, so the index and κ with our DFT code's ε∞ haven't been compared with measurements.", "properties": {"density": {"bar": "met", "least_change_taken_as_resolved": "12%"}, "Young's modulus": {"bar": "missed, with an error in a change of 21% (23% among films), against a bar of 11% and 64% for predicting no change", "least_change_taken_as_resolved": "26%"}, "refractive index": {"bar": "missed, with an error in a change of 4.1% among films, against a bar of 3.5% and 19% for predicting no change", "least_change_taken_as_resolved": "7%"}, "dielectric constant κ": {"bar": "missed, with an error in a change of 37% (45% among films), against a bar of 15% and 90% for predicting no change", "least_change_taken_as_resolved": "57%"}, "mean bond length": {"bar": "missed, with an error in a change of 2.7% among films, against a bar of 2% and 22% for predicting no change", "least_change_taken_as_resolved": "4%"}, "mean coordination number": {"bar": "missed, with an error in a change of 13% (15% among films), against a bar of 10% and 69% for predicting no change", "least_change_taken_as_resolved": "17%"}}}, "atoms_in_the_cell": {"Ge": 7, "In": 10, "O": 63, "Sn": 17}, "density_g_per_cm3": 6.16, "youngs_modulus_gpa": 101.876, "mean_coordination": 5.471, "mean_bond_length_angstrom": 2.039, "formation_energy_ev_per_atom": -1.746, "static_dielectric_constant": 12.926, "refractive_index": 2.064, "bulk_modulus_gpa": 99.433, "shear_modulus_gpa": 38.321, "electronic_dielectric_constant": 4.064, "hse06_gap_between_levels_at_gamma_ev": 2.528, "failures": [], "structure_from_the_learned_potential": {"cubic_cell_side_angstrom": 10.842, "positions_angstrom": {"Ge": [[5.656, 4.629, 5.796], [3.317, 1.9, 3.616], [9.114, 2.694, 2.303], [7.665, 10.327, 6.38], [3.294, 9.073, 4.964], [0.594, 2.722, 0.235], [2.576, 3.531, 5.887]], "In": [[10.741, 7.944, 3.81], [8.215, 8.974, 0.934], [0.059, 9.415, 7.008], [6.017, 0.697, 2.103], [6.154, 8.411, 3.911], [5.406, 1.341, 5.882], [3.471, 6.88, 6.934], [0.736, 4.731, 3.276], [5.985, 6.512, 8.921], [3.649, 1.375, 10.645]], "O": [[10.343, 1.743, 3.263], [3.389, 3.349, 10.23], [4.153, 5.682, 8.469], [1.938, 8.771, 3.821], [8.921, 10.269, 7.586], [9.526, 9.221, 2.619], [5.119, 1.474, 3.807], [10.582, 8.889, 9.039], [1.096, 9.208, 1.097], [4.337, 7.656, 5.222], [3.873, 4.799, 5.853], [2.313, 3.477, 3.995], [10.198, 9.637, 5.07], [2.179, 8.658, 6.563], [3.437, 2.024, 5.502], [1.496, 1.191, 0.308], [6.256, 4.447, 4.185], [10.52, 1.0, 9.195], [9.473, 4.243, 3.253], [6.291, 3.236, 6.701], [7.66, 3.87, 1.687], [6.484, 0.356, 7.287], [0.731, 3.589, 6.062], [0.766, 3.454, 9.47], [5.662, 7.711, 10.655], [5.775, 1.832, 0.355], [9.416, 10.536, 0.141], [6.416, 6.822, 2.523], [3.645, 5.59, 2.57], [8.027, 1.274, 2.407], [7.789, 0.385, 4.897], [7.793, 7.371, 8.291], [1.696, 5.791, 7.481], [9.758, 2.716, 0.645], [8.765, 7.19, 0.169], [3.997, 10.397, 5.986], [0.49, 6.587, 2.256], [7.047, 4.711, 9.207], [4.473, 8.583, 8.293], [2.863, 5.791, 0.009], [9.738, 5.106, 8.411], [7.807, 2.342, 9.366], [0.49, 6.117, 4.827], [2.296, 9.831, 9.575], [9.467, 2.36, 7.178], [4.302, 10.472, 0.844], [7.038, 10.093, 10.121], [6.783, 9.616, 2.303], [2.314, 0.515, 3.265], [5.342, 4.844, 0.572], [7.126, 8.729, 5.792], [1.335, 0.375, 7.169], [2.532, 3.088, 7.68], [4.382, 9.519, 3.518], [1.324, 3.86, 1.388], [4.392, 0.419, 8.941], [9.999, 7.366, 6.892], [6.165, 6.113, 6.597], [3.702, 2.338, 1.905], [8.361, 6.934, 4.251], [3.3, 8.003, 1.268], [8.665, 4.974, 6.141], [0.61, 6.464, 9.935]], "Sn": [[2.811, 9.748, 2.184], [4.811, 6.668, 1.33], [3.075, 10.178, 7.77], [9.346, 0.067, 3.649], [8.042, 6.951, 6.302], [7.708, 5.335, 3.181], [8.501, 0.468, 9.327], [10.731, 5.423, 6.601], [5.123, 9.571, 9.931], [2.431, 4.741, 9.074], [8.198, 3.734, 7.794], [0.506, 10.317, 10.322], [1.497, 7.18, 0.675], [3.4, 4.166, 1.243], [9.642, 7.047, 9.25], [0.541, 2.175, 7.746], [6.723, 3.492, 10.771]]}}, "structure_relaxed_by_dft": {"cubic_cell_side_angstrom": 10.807, "positions_angstrom": {"Ge": [[5.646, 4.613, 5.756], [3.305, 1.896, 3.618], [9.098, 2.687, 2.302], [7.656, 10.302, 6.373], [3.27, 9.047, 4.935], [0.598, 2.7, 0.227], [2.562, 3.517, 5.878]], "In": [[10.674, 7.902, 3.803], [8.162, 8.931, 0.931], [0.065, 9.367, 6.989], [5.987, 0.714, 2.101], [6.116, 8.42, 3.91], [5.384, 1.322, 5.886], [3.462, 6.83, 6.877], [0.754, 4.723, 3.255], [5.942, 6.526, 8.889], [3.66, 1.395, 10.601]], "O": [[10.333, 1.72, 3.247], [3.368, 3.355, 10.199], [4.129, 5.659, 8.438], [1.907, 8.742, 3.801], [8.911, 10.228, 7.578], [9.489, 9.186, 2.599], [5.109, 1.484, 3.816], [10.544, 8.834, 9.024], [1.075, 9.183, 1.096], [4.327, 7.627, 5.174], [3.864, 4.785, 5.814], [2.314, 3.469, 3.986], [10.151, 9.618, 5.062], [2.172, 8.615, 6.538], [3.411, 1.998, 5.509], [1.511, 1.167, 0.286], [6.266, 4.437, 4.149], [10.493, 1.006, 9.175], [9.464, 4.224, 3.262], [6.27, 3.222, 6.677], [7.667, 3.892, 1.659], [6.482, 0.364, 7.305], [0.708, 3.561, 6.033], [0.75, 3.452, 9.434], [5.66, 7.697, 10.651], [5.772, 1.837, 0.337], [9.379, 10.492, 0.143], [6.414, 6.823, 2.533], [3.631, 5.573, 2.596], [7.995, 1.283, 2.404], [7.751, 0.393, 4.884], [7.772, 7.352, 8.272], [1.684, 5.761, 7.433], [9.728, 2.689, 0.639], [8.734, 7.136, 0.193], [4.007, 10.347, 5.977], [0.472, 6.56, 2.229], [6.999, 4.714, 9.157], [4.494, 8.526, 8.267], [2.866, 5.79, 0.021], [9.693, 5.072, 8.382], [7.793, 2.35, 9.344], [0.511, 6.095, 4.808], [2.282, 9.725, 9.534], [9.417, 2.331, 7.145], [4.282, 10.449, 0.835], [7.007, 10.06, 10.089], [6.758, 9.603, 2.307], [2.283, 0.526, 3.259], [5.329, 4.84, 0.584], [7.106, 8.707, 5.776], [1.334, 0.365, 7.158], [2.517, 3.084, 7.667], [4.351, 9.521, 3.495], [1.333, 3.835, 1.384], [4.361, 0.412, 8.9], [9.97, 7.341, 6.851], [6.136, 6.106, 6.557], [3.707, 2.326, 1.902], [8.399, 6.916, 4.236], [3.294, 7.995, 1.271], [8.618, 4.956, 6.109], [0.622, 6.416, 9.891]], "Sn": [[2.778, 9.739, 2.17], [4.796, 6.659, 1.354], [3.065, 10.124, 7.744], [9.308, 0.062, 3.631], [8.014, 6.938, 6.283], [7.718, 5.336, 3.159], [8.465, 0.473, 9.304], [10.685, 5.397, 6.565], [5.096, 9.538, 9.911], [2.401, 4.749, 9.058], [8.151, 3.717, 7.754], [0.499, 10.272, 10.282], [1.495, 7.168, 0.666], [3.404, 4.158, 1.252], [9.605, 6.997, 9.236], [0.53, 2.169, 7.715], [6.712, 3.504, 10.732]]}}, "run_times": ["r²SCAN response to a field in our DFT code, 4 runs (97 atoms): 27 to 36 s each on one H100."]}